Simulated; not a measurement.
{"title": "C₂H₅* → C₂H₅(g), at a surface N atom on otherwise H-covered GaN(000-1)", "sort": "desorption of a radical", "process": "epitaxy on GaN from the vapour, or its doping, pretreatment or contamination", "equation": "C₂H₅* → C₂H₅(g)", "surface": "H-covered GaN(000-1): the face that ends in N. Three top atoms in four bear H, except at the reacting site. The site is two neighbouring top atoms (N and N), of which the first bears C₂H₅ and the second H. The step takes place at the first of those two atoms. In the equation, * marks a group on the surface.", "series": [{"series": "desorption of a radical, as the reaction changes (crystal: GaN; face: (000-1); cover of the other sites: H; other atom's group: H; at a surface N atom, with one top atom in four uncovered)", "what_changes": "the reaction", "here": "C₂H₅* → C₂H₅(g)"}, {"series": "desorption of a radical, as the face changes (reaction: C₂H₅* → C₂H₅(g); crystal: GaN; cover of the other sites: H; other atom's group: H)", "what_changes": "the face", "here": "(000-1), at a surface N atom, with one top atom in four uncovered"}, {"series": "desorption of a radical, as the crystal changes (reaction: C₂H₅* → C₂H₅(g); face: (000-1); cover of the other sites: H; other atom's group: H; at a surface N atom, with one top atom in four uncovered)", "what_changes": "the crystal", "here": "GaN"}], "method": {"slab": "The slab has 8 atomic layers, and was built at the bulk's r²SCAN+rVV10 lattice constants. Its lowest two layers are held, as is the underside's ending of H on three dangling bonds in four and NH₃ on the fourth. The top's reconstruction and cover were chosen, and weren't tested against others. For this record DFT relaxed all but the 45 held atoms of the slab's 132 (Ga₄₈C₂H₃₁N₅₁), in a periodic cell of 11.01 by 11.01 Å at 120° (1.05 nm²) that is 27.5 Å high.", "dft": "Plane-wave PAW DFT in our DFT code, with a cutoff of 510 eV (around which the plane waves fade out), a 2×2 mesh of k-points shifted from Γ by 0.5 and 0.5 of a step, Gaussian smearing of 0.02 eV and a dipole correction. Each gas is one molecule in a box, at the same cutoff. Structures were converged on r²SCAN+rVV10's own forces, to 0.03 eV/Å unless a doubt says otherwise, by our optimiser, in which a learned potential only chooses the next point. Each energy is then a single point with a search for lower electronic states, magnetic ones included. The values in HSE06-D3(BJ), rev-vdW-DF2, RPBE and ωB97M-V are such single points on r²SCAN+rVV10's structures, and not those methods' own minima or saddles. RPBE has no dispersion term, so can put a state that dispersion binds, as it does a large adsorbed molecule, far too high.", "search": "Where a state's sites or forms were searched, that was done with the potential PET-MAD (PET-MAD-S 1.6, learned from r²SCAN without spin), with D3(BJ) added. DFT relaxed the lowest few, and its lowest is given, passing over any that were seen to have split or swapped atoms. A lower form may exist."}, "known_errors": ["Too few measurements were found to check this sort of step. Against the measured barrier to methyl's desorption from GaAs(001), whose face and coverage needn't be ours, r²SCAN+rVV10 was 0.37 eV too low (19% of its size). On the same structures the error was 0.26 eV (13%) in HSE06-D3(BJ), 0.36 eV (18%) in rev-vdW-DF2, 0.74 eV (38%) in RPBE.", "On our structures, mostly of non-metals, VASP's single points repeated 133 of r²SCAN+rVV10's barriers to 0.008 eV on average (1% of their mean size), and 159 reaction energies to 0.012 eV (1%). A finer k-mesh moved such values by under 0.01 eV on average (under 1%), and by 0.17 eV at most.", "Energies are electronic ones, extrapolated to no smearing, with no zero-point, thermal or entropy terms and no spin–orbit coupling. They hold for this slab and coverage, and the slab's size wasn't varied for this case."], "values": [{"quantity": "desorption energy", "definition": "The energy that it takes to break the N–C bond and carry the radical to the gas, with the surface relaxed before and after. No path between the two was calculated.", "eV": {"r²SCAN+rVV10": 3.58, "HSE06-D3(BJ)": 3.9, "rev-vdW-DF2": 3.76, "RPBE": 2.92}, "agreement": "The slab's 3 methods with dispersion agree on the sign, and span 0.32 eV, or 9% of r²SCAN+rVV10's value. RPBE, without dispersion, has the same sign as r²SCAN+rVV10."}], "states": {"about": "All of these are r²SCAN+rVV10's, unless a key names another method. An atom's number is its place in the cell, and a bonded neighbour is any atom within about 1.3 times the sum of the covalent radii, which at a saddle can be a mere contact. Atoms' moments are Hirshfeld's. A slab's gap and edges are those of the whole thin slab at its k-points, surface states and underside included, so they aren't the material's own. Those points omit Γ, so they can overstate even the slab's gap, and serve only to compare states. Where a molecule has no bound empty level, its LUMO is a state of its box. The dipole is the whole cell's, and is positive where its positive end is on top.", "each": [{"state": "the surface before", "formula": "Ga₄₈C₂H₃₁N₅₁", "forms_relaxed_by_dft": 2, "bonded_neighbours_Å": {"N5": "C126 1.49, Ga18 1.95, Ga19 1.97, Ga15 1.98", "C126": "H132 1.10, H131 1.10, N5 1.49, C127 1.52"}, "bader_charges_e": {"N5": -1.42, "C126": 0.35}, "gap_eV": {"r²SCAN+rVV10": 3.14, "HSE06-D3(BJ)": 3.91}, "band_edges_from_the_vacuum_eV": {"r²SCAN+rVV10": {"highest_filled": -4.43, "lowest_empty": -1.29}, "HSE06-D3(BJ)": {"highest_filled": -4.95, "lowest_empty": -1.04}}, "dipole_e_Å": 0.13, "positions_Å": "N5 1.82 3.17 16.73; Ga15 0.96 1.53 16.03; Ga18 3.65 3.18 16.05; Ga19 0.97 4.82 16.07; C126 1.68 3.02 18.21; C127 2.57 3.92 19.06; H131 0.64 3.23 18.48; H132 1.87 1.97 18.48"}, {"state": "the surface after", "formula": "Ga₄₈N₅₁H₂₆", "forms_relaxed_by_dft": 2, "bonded_neighbours_Å": {"N5": "Ga18 1.91, Ga15 1.92, Ga19 1.93"}, "bader_charges_e": {"N5": -1.24}, "moments_muB": {"cell": 1.0, "N5": 0.73}, "gap_eV": {"r²SCAN+rVV10": 0.77, "HSE06-D3(BJ)": 1.7}, "band_edges_from_the_vacuum_eV": {"r²SCAN+rVV10": {"highest_filled": -4.59, "lowest_empty": -3.82}, "HSE06-D3(BJ)": {"highest_filled": -5.07, "lowest_empty": -3.37}}, "dipole_e_Å": 0.03, "positions_Å": "N5 1.82 3.18 16.44; Ga15 0.95 1.51 16.07; Ga18 3.68 3.18 16.00; Ga19 0.94 4.85 16.07"}, {"state": "C₂H₅ in the gas", "formula": "C₂H₅", "bonded_neighbours_Å": {"C1": "H6 1.08, H7 1.08, C2 1.48"}, "bader_charges_e": {"C1": -0.07}, "moments_muB": {"molecule": 1.0, "C1": 0.74}, "homo_lumo_gap_eV": {"r²SCAN+rVV10": 3.42, "HSE06-D3(BJ)": 4.01}}]}, "run_times": ["relaxations with the learned potential PET-MAD and D3(BJ), 2 runs (125 to 132 atoms): 19 to 87 s each on 8 vCPUs (AMD EPYC).", "r²SCAN+rVV10 relaxation in our DFT code, with the learned potential PET-MAD choosing the steps, 4 runs (125 to 132 atoms): 92 to 818 s each on 16 vCPUs (AMD EPYC, Intel Xeon).", "r²SCAN+rVV10 single point in our DFT code, with a search for lower electronic states, 4 runs (125 to 132 atoms): 121 to 262 s each on 16 vCPUs (AMD EPYC, Intel Xeon).", "rev-vdW-DF2 single point in our DFT code, with a search for lower electronic states, 2 runs (125 to 132 atoms): 182 to 578 s each on 16 vCPUs (Intel Xeon).", "RPBE single point in our DFT code, with a search for lower electronic states, 2 runs (125 to 132 atoms): 173 to 228 s each on 16 vCPUs (Intel Xeon).", "HSE06-D3(BJ) single point in our DFT code, with a search for lower electronic states, 2 runs (125 to 132 atoms): 22 to 25 s each on one H100.", "ωB97M-V single point in our DFT code, with a search for lower electronic states (132 atoms): 64 s on one H100.", "r²SCAN+rVV10 relaxation of a molecule in our DFT code, with the learned potential PET-MAD choosing the steps (7 atoms): 41 s on 8 vCPUs (AMD EPYC).", "r²SCAN+rVV10 single point of a molecule in our DFT code, with a search for lower electronic states (7 atoms): 25 s on 8 vCPUs (AMD EPYC).", "rev-vdW-DF2 single point of a molecule in our DFT code, with a search for lower electronic states (7 atoms): 16 s on 8 vCPUs (AMD EPYC).", "RPBE single point of a molecule in our DFT code, with a search for lower electronic states (7 atoms): 10 s on 8 vCPUs (AMD EPYC).", "HSE06-D3(BJ) single point of a molecule in our DFT code, with a search for lower electronic states (7 atoms): 13 s on 8 vCPUs (AMD EPYC).", "ωB97M-V single point of a molecule in our DFT code, with a search for lower electronic states (7 atoms): 29 s on 8 vCPUs (AMD EPYC)."]}